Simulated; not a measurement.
{"formula": "PtAs2", "space_group": "Pa-3", "property": "self-trapping of a carrier as a small polaron", "of": {"carrier": "electron"}, "method": {"name": "r²SCAN supercell at one k-point, searched from several distortions in PBEsol, with the carrier's self-interaction avoided by taking its energy from an orbital of the distorted, neutral cell and its forces from a run with a twentieth of it", "program": "VASP 6.6.1, with our DFT code for the permittivities", "known_error": "In 34 cases in oxides and halides, of which only three were free holes, it agreed with measurement on whether a carrier traps itself."}, "notes": ["A starting distortion around a single atom was calculated for Pt, and for no other element.", "The values leave out spin–orbit coupling."], "caution": "The crystal's structure or ground state is in some doubt; see the notes after the results.", "structure": {"cell": {"a": 6.009}, "sites": [["Pt", "4a", 0, 0, 0], ["As", "8c", 0.384, 0.384, 0.384]], "relaxed_in": "r²SCAN", "starting_structure": "a measured one from the Crystallography Open Database"}, "values": {"trapping_energy_eV": 0.0}, "ground_state": {"method": "r²SCAN", "program": "our DFT code", "energy_above_hull_meV_per_atom": 0, "magnetic_order": "none"}, "notes_on_the_results": {"notes": ["The supercell has 48 atoms, and its images lie 10.4 Å apart. In that cell, at one mean-value k-point, away from Γ, VASP relaxed two starting distortions with PBEsol, in which none bound the electron, and then the likeliest of them with r²SCAN. In r²SCAN, at that k-point, the undistorted cell's lowest empty orbital is 60% on Pt and 40% on As, counting only what lies within spheres about the atoms, which would miss much of it if it is s-like.", "No self-trapped electron was found. From the likeliest starting structure it spread too far to count as localised in both functionals, even when the forces that it exerts on the atoms were artificially increased. So the trapping energy is given as 0. A large polaron, wider than the cell, isn't ruled out.", "The remaining notes are on the crystal's structure and ground state.", "In r²SCAN, a gap as narrow as this crystal's is often half the real one, or less."]}, "run_times": {"this_property": ["Our DFT code, r²SCAN single point (12 atoms, 54 k-points): 7 s on 4 vCPUs (AMD EPYC).", "Our DFT code, r²SCAN DFPT Γ-point phonons, permittivity and Born charges with their ground state (12 atoms, 5×5×5 k-mesh, further k-points of its own for the field's response): 61 s on 16 vCPUs (Intel Xeon)."]}}